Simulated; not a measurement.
{"formula": "GaAl2CrS6", "space_group": "C2/c", "property": "Bader charges", "method": {"name": "r²SCAN, with Bader's analysis of the density", "program": "our DFT code", "known_error": "In our tests on over 100 crystals, our DFT code's and VASP's mean charges of an element differed by 0.01 e in the median, and by about 0.3 e at most, in perchlorates, where our DFT code's match a calculation with all the electrons."}, "notes": ["Sites are numbered by element in the order of the structure's list, and are given only where an element's atoms differ by 0.05 e or more.", "A Bader charge is not an oxidation state: in a salt it's usually smaller, and in an alloy it also counts how the atoms share the space.", "Our own script averages the atoms' charges, and gives any maximum of the density on a bond between two like atoms of a non-metal or metalloid to those atoms.", "The remaining notes are on the crystal's structure and ground state.", "r²SCAN can choose the wrong magnetic order, or give one to a crystal that really has none."], "caution": "The crystal's structure or ground state is in some doubt; see the notes after the results.", "values": {"mean_charges_e": {"Ga": 1.43, "Al": 2.35, "Cr": 1.44, "S": -1.26}, "charges_of_unlike_sites_e": {"S1": -1.17, "S2": -1.17, "S3": -1.44}, "mean_basin_volumes_Å3": {"Ga": 10.4, "Al": 5.3, "Cr": 9.9, "S": 26.6}}, "structure": {"cell": {"a": 11.689, "b": 10.721, "c": 6.199, "beta": 100.99}, "sites": [["Ga", "4e", 0, 0.2355, 0.25], ["Al", "8f", 0.1871, 0.0927, 0.7997], ["Cr", "4e", 0, 0.5885, 0.25], ["S", "8f", 0.1106, 0.4149, 0.1216], ["S", "8f", 0.1201, 0.2632, 0.6064], ["S", "8f", 0.1309, 0.0853, 0.124]], "relaxed_in": "r²SCAN", "starting_structure": "a calculated one from the Alexandria database"}, "ground_state": {"method": "r²SCAN", "program": "our DFT code", "energy_above_hull_meV_per_atom": 82, "magnetic_order": "ferromagnetic", "kind_of_order_is_decided_in_this_method": false}, "notes_on_the_results": {"notes": ["The remaining notes are on the crystal's structure and ground state.", "The magnetic order is undecided, since the lowest states are too close to rank with confidence.", "Without a U, the gap in r²SCAN of a compound with moments on an open d shell can be several times too narrow."]}, "run_times": {"this_property": ["Our DFT code, r²SCAN single point with Bader charges (20 atoms, 128 k-points, spin-polarised): 39 s on 16 vCPUs (AMD EPYC)."]}}